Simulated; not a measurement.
{"formula": "Sr2NiAsO6", "space_group": "Fm-3m", "property": "Bader charges", "method": {"name": "r²SCAN+U (U = 2.4 eV on Ni), with Bader's analysis of the density", "program": "our DFT code", "known_error": "In our tests on over 100 crystals, our DFT code's and VASP's mean charges of an element differed by 0.01 e in the median, and by about 0.3 e at most, in perchlorates, where our DFT code's match a calculation with all the electrons."}, "notes": ["A Bader charge is not an oxidation state: in a salt it's usually smaller, and in an alloy it also counts how the atoms share the space.", "Our own script averages the atoms' charges, and gives any maximum of the density on a bond between two like atoms of a non-metal or metalloid to those atoms.", "Electrons between the atoms, as in an electride, count as an atom's unless the density has a maximum there.", "The remaining notes are on the crystal's structure and ground state.", "r²SCAN+U can choose the wrong magnetic order, or give one to a crystal that really has none."], "caution": "The crystal's structure or ground state is in some doubt; see the notes after the results.", "values": {"mean_charges_e": {"Sr": 1.63, "Ni": 1.43, "As": 2.92, "O": -1.27}, "mean_basin_volumes_Å3": {"Sr": 15.3, "Ni": 8.2, "As": 5.6, "O": 11.9}}, "structure": {"cell": {"a": 7.735}, "sites": [["Sr", "8c", 0.25, 0.25, 0.25], ["Ni", "4a", 0, 0, 0], ["As", "4b", 0.5, 0.5, 0.5], ["O", "24e", 0.2642, 0, 0]], "relaxed_in": "r²SCAN+U (U = 2.4 eV on Ni)", "starting_structure": "a guess, made by putting other elements into a known structure and scaling its cell"}, "ground_state": {"method": "r²SCAN+U", "program": "our DFT code", "energy_above_hull_meV_per_atom": 164, "magnetic_order": "ferromagnetic"}, "notes_on_the_results": {"notes": ["The remaining notes are on the crystal's structure and ground state.", "The crystal's relaxation began in space group I4/m with 10 atoms in the primitive cell, and ended within 0.03 Å of the higher symmetry of space group Fm-3m.", "The Ni ions lie on a symmetry axis and, by a rough count from the net moment, may have their d level partly filled. Uniform strains that split it led to no clearly lower state, but no run started from a Jahn–Teller distortion that alternates from ion to ion. So r²SCAN+U could have missed a gap that needs such a distortion, or an order of the orbitals or charges.", "The crystal comes out as a metal with its U, which suits insulators: a U favours moments, and an order of charges or orbitals that would open a gap can be missed."]}, "run_times": {"this_property": ["Our DFT code, r²SCAN+U single point with Bader charges (10 atoms, 9×9×9 k-mesh, spin-polarised): 28 s on 16 vCPUs (AMD EPYC)."]}}